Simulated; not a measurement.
{"fragment": "MoO(C6H6)", "formula": "MoC6H6O", "abbreviations": {"C6H6": "benzene, C6H6"}, "face": "Mo(110)", "about": "Part of a network of reactions for the thermal atomic layer deposition of Mo on itself. The slab was cut from the crystal at rev-vdW-DF2's lattice (a = 3.149 Å), and is 6.7 Å thick, with its lowest 50% of atoms held. In rev-vdW-DF2's tests of this slab with Cl, CO and an adatom, a finer k-mesh than the energies' moved an energy of adsorption by up to 0.03 eV (1.5%), a wider cell (where the site was the same) by 0.02 eV (0.8%), and more held layers by 0.02 eV (0.9%), where the percentages are of those energies' mean size. ", "method": "Plane-wave PAW DFT. rev-vdW-DF2 made the structures and vibrations, from starts that learned potentials proposed, and r²SCAN+rVV10, optB88-vdW and RPBE are single points on those structures. optB88-vdW is close kin to rev-vdW-DF2, so their agreement shows little, and RPBE has no dispersion, so it binds large fragments too weakly. A star marks what is adsorbed. Each fragment is alone in its cell on a clean face, where a film that grows is crowded and rough. Energies are electronic, with no zero-point energy unless they say so. The slab is Mo64, with its lowest 32 atoms held, in a cell of 1.12 nm² by 25 Å, with a dipole correction. Its k-mesh is 2×2 shifted for structures and 3×3 for energies, which are extrapolated from a Gaussian smearing of 0.2 eV. Each energy had a search for lower electronic states. rev-vdW-DF2's also tested for a magnet, and the other methods have spin only where it found one. Free molecules and solids were relaxed in rev-vdW-DF2 too, in cells and meshes of their own, and each method has one cutoff for them and the slab. Atoms count as bonded within 1.22 times the sum of their covalent radii plus 0.1 Å, and hollows of different stacking aren't told apart. Wavenumbers are with the slab held still, so by the reduced mass the stretch of a bond to one of its atoms is too low, by up to about half where that atom is much the lighter.", "search": "The learned potential PET-MAD relaxed 112 starts, which were made by docking it at random sites. It then tried 96 changes to the lowest. Another learned potential relaxed 144 more starts. DFT relaxed 6 of the proposed structures. Its state came from none of those searches' starts, but from a second search or a saddle's descent.", "known_errors": ["Against 9 binding energies of H, O and small molecules on Ru, Rh and Ir, derived from measurements, the mean absolute error was 0.33 eV (29% of the mean size) in rev-vdW-DF2, 0.49 (43%) in r²SCAN+rVV10, 0.33 (29%) in optB88-vdW and 0.29 (25%) in RPBE. In rev-vdW-DF2, all of them were too strong. RPBE's error is mostly that of NH₃ and two alkanes, which it binds too weakly or not at all. In rev-vdW-DF2, 7 differences between them of over 0.2 eV (0.61 on average) were 25% off, and 100% had the right sign. So rev-vdW-DF2 missed our pass mark (0.2 eV and 25%, with differences under 50% off and 85% right in sign). Trends between faces are barely tested. No measured case had a halogen, a precursor or a large ligand, or was on Mo or a compound.", "In all 26 whole reactions that were checked against tabulated enthalpies (of metal halides, carbonyls and RuO₄), all four methods put the way from the gaseous precursor to the film too far uphill, by a mean 1.6 to 1.9 eV a molecule (47% to 57% of the mean size). Their spread doesn't show this error, and how it's shared among the steps is unknown.", "A random 75 early fragments were searched again, about three times as hard and from another seed. In rev-vdW-DF2 that found a state over 0.1 eV lower (3% of a mean formation energy) in 6 of them, by at most 0.8 eV. The larger ones among them had had about 50 to 65 starts on PET-MAD, where later ones have 112."], "first_starts_that_became_something_else_on_PET-MAD": {"Mo(cyclo[CHCHCHCHCHCHO])*": 3, "MoO([CH]1[CH]2[CH]1[CH]1[CH][CH]21)*": 1}, "formation_energy_eV": {"reaction": "Mo(solid) + 6 CH4(g) + H2O(g) → MoO(C6H6)* + 10 H2(g)", "rev-vdW-DF2": 3.29, "r²SCAN+rVV10": 3.85, "optB88-vdW": 3.31, "RPBE": 6.02, "range": "2.73 eV, 66% of their mean size (0.56 eV without RPBE)", "signs": "agree"}, "in_rev-vdW-DF2": {"bonded": "Mo to 4 Mo; C to 2 Mo (×3); C to 1 Mo (×3); O to 3 Mo", "bonds_to_the_slab_Å": {"Mo1–Mo(s)": [2.43, 2.46, 2.78, 3.0], "C2–Mo(s)": [2.53, 2.58], "C4–Mo(s)": [2.17], "C6–Mo(s)": [2.46, 2.62], "C8–Mo(s)": [2.2], "C10–Mo(s)": [2.47, 2.58], "C12–Mo(s)": [2.24], "O14–Mo(s)": [2.1, 2.14, 2.26]}, "own_bonds_Å": {"Mo1–C4": 2.4, "C2–C4": 1.48, "Mo1–H5": 2.03, "C4–H5": 1.16, "C4–C6": 1.48, "C6–C8": 1.45, "C8–C10": 1.46, "C2–C12": 1.44, "C10–C12": 1.46, "Mo1–O14": 2.07}, "bader_charge_e": -1.9, "bader_charges_e": {"Mo1": 0.41, "C2": -0.18, "C4": -0.29, "C6": -0.21, "C8": -0.18, "C10": -0.24, "C12": -0.18, "O14": -1.13}, "work_function_eV": {"clean": 4.84, "with_it": 3.94}, "d_band_centre_of_the_bonded_atoms_when_clean_eV": -0.21, "largest_move_of_a_slab_atom_Å": 0.17, "wavenumbers_cm-1": "84 118 129 181 199 217 236 243 279 320 374 455 485 528 538 545 610 654 682 817 823 845 855 871 905 965 997 1058 1077 1142 1221 1243 1305 1315 1338 1376 2348 2813 2950 3034 3069 3070", "poses_and_their_eV_above_it_on_the_structures_mesh": [["Mo to 4 Mo; C to 2 Mo (×3); C to 1 Mo (×3); O to 3 Mo", 0.0], ["Mo to 4 Mo; C to 3 Mo; C to 1 Mo (×3); C to 2 Mo; O to 3 Mo", 0.2], ["Mo to 4 Mo; C to 1 Mo (×3); C to 3 Mo; C to 2 Mo; O to 3 Mo", 0.2], ["Mo to 4 Mo; C to 1 Mo (×3); C to 2 Mo (×2); O to 3 Mo", 0.38], ["Mo to 4 Mo; C to 2 Mo (×2); H to 1 Mo; O to 3 Mo", 0.52], ["Mo to 4 Mo; C to 3 Mo; C to 1 Mo (×3); O to 3 Mo", 0.65]], "structure_Å": "Mo1 0.00 0.00 1.88; C2 3.13 -0.99 2.28; H3 3.23 0.03 2.65; C4 1.77 -1.56 2.31; H5 1.08 -1.17 3.14; C6 1.67 -3.03 2.16; H7 0.71 -3.46 2.49; C8 2.84 -3.87 2.27; H9 2.77 -4.84 2.77; C10 4.13 -3.25 2.04; H11 5.01 -3.88 2.30; C12 4.30 -1.82 2.29; H13 5.21 -1.46 2.78; O14 -0.52 1.95 1.43; Mo(s) 1.71 -1.34 0.15; Mo(s) 0.88 1.24 -0.02; Mo(s) -1.04 -1.28 0.06; Mo(s) -2.04 1.32 0.12; Mo(s) 4.38 -1.33 0.11; Mo(s) 2.60 -3.96 0.09; Mo(s) 5.36 -3.96 0.02; Mo(s) -0.18 3.74 0.08"}, "notes_on_the_results": {"doubts": ["It has a ring that lies on the slab, and holds its Mo by only one carbon, so it's well on the way to splitting."]}, "run_times": ["a search for a fragment's poses with the learned potential PET-MAD (78 atoms): 814 s on 16 vCPUs (AMD EPYC).", "relaxations with a learned potential, and not DFT (78 atoms): 14 s on one shared H100.", "rev-vdW-DF2 relaxation of a slab, 7 runs (64 to 78 atoms): 29 to 364 s each on 16 vCPUs (AMD EPYC).", "rev-vdW-DF2 single point on a slab, with a search for lower electronic states, 3 runs (64 to 78 atoms): 20 to 468 s each on 16 vCPUs (AMD EPYC, Intel Xeon).", "r²SCAN+rVV10 single point on a slab, with a search for lower electronic states, 2 runs (64 to 78 atoms): 166 to 239 s each on 16 vCPUs (AMD EPYC, Intel Xeon).", "optB88-vdW single point on a slab, with a search for lower electronic states, 2 runs (64 to 78 atoms): 41 to 79 s each on 16 vCPUs (AMD EPYC, Intel Xeon).", "RPBE single point on a slab, with a search for lower electronic states, 2 runs (64 to 78 atoms): 45 to 65 s each on 16 vCPUs (AMD EPYC, Intel Xeon).", "rev-vdW-DF2 force constants of an adsorbate by finite differences in the DFT code, 3 runs (78 atoms): 501 to 592 s each on 16 vCPUs (AMD EPYC, Intel Xeon)."]}